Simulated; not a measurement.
{"formula": "K2PdSe10", "space_group": "Pbam", "property": "relaxed structure and ground state", "method": {"name": "PBE", "program": "VASP 6.6.1", "in_general": "The crystal is relaxed with density functional theory in VASP, a plane-wave PAW code, using PBE, a GGA functional, with spin. DFT starts from a learned potential's guess (PET-MAD or PET-OMat) where that lies near the starting structure, and from the starting structure too where the guess goes far. A few collinear magnetic orders are tried wherever a moment survives, and the relaxation keeps the starting symmetry unless such an order lowers it. All this is at 0 K, for perfectly ordered crystals, without zero-point energy, spin–orbit coupling, a Hubbard U or long-range dispersion forces. VASP gives the energies, forces and stresses, and our own optimiser moves the atoms and the cell, with the stress corrected for the finite cutoff."}, "structure": {"cell": {"a": 8.584, "b": 16.843, "c": 11.436}, "sites": [["K", "4g", 0.2189, 0.1162, 0], ["K", "4h", 0.2589, 0.3891, 0.5], ["Pd", "4e", 0, 0, 0.251], ["Se", "4g", 0.1533, 0.4062, 0], ["Se", "4h", 0.1829, 0.175, 0.5], ["Se", "8i", 0.0293, 0.8551, 0.2312], ["Se", "8i", 0.1617, 0.6475, 0.3314], ["Se", "8i", 0.2109, 0.3266, 0.1674], ["Se", "8i", 0.2149, 0.5147, 0.2692]], "relaxed_in": "PBE", "starting_structure": "a measured one from the Crystallography Open Database", "before_relaxation": {"space_group": "Pbam", "cell": {"a": 8.293, "b": 16.432, "c": 10.987}, "sites": [["K", "4g", 0.2224, 0.1256, 0], ["K", "4h", 0.2329, 0.3881, 0.5], ["Pd", "4e", 0, 0, 0.2515], ["Se", "4g", 0.1464, 0.4106, 0], ["Se", "4h", 0.1729, 0.1763, 0.5], ["Se", "8i", 0.0353, 0.8535, 0.2322], ["Se", "8i", 0.1555, 0.6524, 0.3329], ["Se", "8i", 0.1992, 0.3249, 0.1666], ["Se", "8i", 0.2083, 0.5175, 0.2692]]}}, "values": {"volume_Å3_per_atom": 31.8, "density_g_per_cm3": 3.91, "formation_energy_eV_per_atom": -0.404, "band_gap_eV": 0.87, "least_direct_gap_eV": 0.87, "magnetic_order": "none"}, "measured": ["The calculation began from the structure of COD 8107492 (Kim, Zeitschrift für Kristallographie - New Crystal Structures, 2023, doi:10.1515/ncrs-2023-0081)."], "notes_on_the_results": {"notes": ["Relaxed K₂PdSe₁₀: space group Pbam, 52 atoms in the primitive cell, 31.80 Å³ per atom, 3.91 g/cm³", "Neighbours: K1 has 10 Se at 3.43 to 4.03 Å and 2 Pd at 3.95 Å [5 more Se at 4.74 to 4.87 Å]. K2 has 8 Se at 3.40 to 3.97 Å and 2 Pd at 3.99 Å [2 more Se at 4.14 Å]. Pd has 4 Se (2 at 2.46 and 2 at 2.47 Å) [PdSe₄ square]. Se1, Se2 and Se5 have 2 Se at 2.39 Å (107 to 109° apart) and 2 K at 3.66 to 4.03 Å. Se3 and Se6 have 1 Se at 2.39 Å, 1 Pd at 2.46 to 2.47 Å (Se–Se–Pd 108 to 109°) and 2 K at 3.40 to 3.62 Å. Se4 has 2 Se at 2.39 Å (108° apart) and 1 K at 3.96 Å.", "DFT ends in this structure both from the starting structure and from a learned potential's guess.", "Formation energy: −0.404 eV per atom, from bcc K (space group Im-3m), fcc Pd (space group Fm-3m, ferromagnetic in PBE, unlike the real metal) and trigonal Se (space group P3_121).", "Magnetism: no moments survive from a start with parallel spins.", "Band gap (PBE): 0.87 eV, direct, at Γ."]}, "run_times": {"this_calculation": ["The learned potential PET-MAD, first guess at the structure, which DFT may not use (52 atoms): 24 s on 4 vCPUs (AMD EPYC).", "VASP, PBE single point, 5 runs (52 atoms): from 6.7 min (4 k-points, spin-polarised, light settings) to 26 min (32 k-points) on 32 vCPUs, summing to 77 min.", "The learned potential PET-OMat, finite-difference Hessian to precondition DFT's relaxation, 2 runs (52 atoms): 19 to 20 s each on 4 vCPUs (AMD EPYC).", "VASP, PBE relaxation, 2 runs (52 atoms): 21 min (4 k-points, 6 steps) and 28 min (8 k-points, 4 steps) on 32 vCPUs.", "VASP, PBE single point with band energies (52 atoms, 18 k-points, bands at 40 k-points): 49 min on 32 vCPUs (Intel Xeon).", "Together these used 93 vCPU-hours."]}}